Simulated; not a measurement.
{"formula": "Sc2ZrZnN", "space_group": "P4/mmm", "property": "surface energy and work function", "of": {"face": "(1 0 1)", "terminations": ["ScZnN, with ScZr at 1.56 Å beneath it as cut", "ScZr, with ScZnN at 1.56 Å beneath it as cut"]}, "method": {"name": "r²SCAN on a slab", "program": "dft", "known_error": "In our r²SCAN tests, work functions were 0.2 eV too low on average and up to 0.7 (37 faces of 16 crystals), and five elements' mean surface energies within 21% of measurement; compounds' are untested."}, "notes": ["The surface stress is rough: in our test on one face of a metal, it went from 0.8 to 1.9 N/m with the mesh and the thickness.", "The cut breaks 14.7 Sc–Zn (3.12 Å), 14.7 Sc–Zr (3.12 Å), 7.4 Sc–Sc (3.09 Å), 7.4 Zr–Zn (3.09 Å), 3.7 Sc–N (2.18 Å) and 3.7 Zr–N (2.23 Å) bonds per nm², for the two new faces together.", "The slab's two sides differ, so its energy and stress are their means, and any pair of numbers is in the order of the terminations.", "The slab is bare and stoichiometric. A learned potential (PET-OMat) chose its cut and starting positions, from which r²SCAN relaxed it, with its middle held. A reconstruction may have been missed, and no other thickness was tried."], "structure": {"cell": {"a": 4.364, "c": 4.453}, "sites": [["Sc", "2e", 0, 0.5, 0.5], ["Zr", "1a", 0, 0, 0], ["Zn", "1c", 0.5, 0.5, 0], ["N", "1b", 0, 0, 0.5]], "relaxed_in": "r²SCAN", "starting_structure": "a calculated one from the Alexandria database", "slab": {"atoms": 25, "thickness_A": 15.6, "surface_cell": {"a": 4.36, "b": 6.23, "gamma": 90.0}}}, "values": {"mean_surface_energy_J_per_m2": 2.09, "work_function_eV": [2.95, 3.03], "mean_tensile_surface_stress_averaged_over_directions_N_per_m": 1.5, "outer_atoms_move_out_from_slab_middle_A": [{"Sc": 0.14, "N": -0.12, "Zn": -0.38}, {"Zr": -0.11, "Sc": 0.01}]}, "ground_state": {"method": "r²SCAN", "program": "dft", "energy_above_hull_meV_per_atom": 28, "magnetic_order": "none"}, "notes_on_the_results": {"notes": ["Another cut of this face gives 2.12 J/m²."]}, "run_times": {"this_property": ["The learned potential PET-OMat, first guess at the structure, which DFT may not use (5 atoms): 8 s on 4 vCPUs (AMD EPYC).", "The learned potential PET-OMat, screening and relaxations of candidate slabs, 3 runs (at most 112 atoms): from 37 s (1 face) to 3.6 min (12 faces) on 16 vCPUs, summing to 4.9 min.", "r²SCAN relaxation in a fixed cell, 4 runs (cell with vacuum): from 31 s (20 atoms, 81 k-points, 5 steps) to 92 s (25 atoms, 54 k-points, 6 steps) on 16 vCPUs, summing to 4.3 min.", "r²SCAN single point, 5 runs: from 25 s (10 atoms, 1,323 k-points) to 93 s (25 atoms, 117 k-points, cell with vacuum) on 16 vCPUs, summing to 5.3 min.", "r²SCAN single point, 3 runs (5 atoms): from 17 s (2,535 k-points) to 39 s (2,457 k-points) on 4 vCPUs (Intel Xeon), summing to 82 s.", "Together these used 4.0 vCPU-hours.", "These runs were for 4 cuts of its faces together."]}}